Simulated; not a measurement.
{"material": "amorphous SiO₂/largely crystalline HfO₂ with an oxide layer of Al, at 10.9×10¹⁴ cations/cm²", "family": "thinner and thicker dipole layers between amorphous silica and largely crystalline hafnia", "design": {"dopant": "Al", "codopant": null, "share": 50, "cations": 12}, "added_cations_1e14_per_cm2": {"Al": 10.88}, "method": "Learned potentials made this structure. NEP89 quenched the two films, and PET-MAD relaxed them, and then, with every mass set to 25 u, melted the middle of the stack at 5000 K, held it at 3200 K for 4.5 ps, cooled it to 1400 K in 9 ps and then to 100 K, and relaxed it. r²SCAN at 500 eV (PAW, Γ point, dipole correction) then relaxed it for up to 12 steps, towards 0.12 eV/Å. Atoms tagged 0 stayed where the potentials put them, and those tagged 2 moved as one body. The undoped stacks' and crystalline oxides' values were calculated beforehand in the DFT code, with the same PAW files. A threshold shift is the vacuum step of a blank, which is the same stack with a layer of HfO₂, less this stack's. The blank's layer has as many cations as this one. What HSE06 adds to the blank is taken from a blank with eight. No cell was tested for whether bonds still join the silica to the hafnia.", "check_against_measurements": "At this dose the method failed its check. With La, Al and Y, mean shifts from the blank were 0.37 V off, where predicting no shift gives 0.29, though the three came out in the measured order. From the stack with no layer, which wasn't the check's zero, they were 0.20 V off. The measured values were interpolated or scaled from other doses, and the other elements and quantities are unchecked at this one. Measured with Al alone, in other stacks: +40 mV for each 10¹⁴/cm² (Suarez-Segovia et al., IEEE Electron Device Letters), and +0.12 V for 0.56 nm of its oxide (Zheng et al., IEEE Transactions on Electron Devices, 2022).", "limits": "There is no silicon channel, gate metal or fixed charge, and the layer was put at the interface by hand. The potentials have no explicit long-range electrostatics. PET-MAD's energies favour large dipoles more than r²SCAN's do, so it probably exaggerates differences between layers. The slab's free faces can set its gap. The melt's height is fixed by an assumed volume for each oxide, which the added thickness mostly repeats.", "note": "This is one small glass. Its step scatters from glass to glass by 0.6 to 1.2 V, depending on the layer, so only the mean of many is a prediction. A state's shares are as the DFT code divides it among the atoms, and another division would give other shares.", "zero_of_the_shifts": "The blank only adds HfO₂ to HfO₂, which should shift nothing, yet its vacuum step lies 0.41 ± 0.05 V from that of the stack with no layer, for an unknown cause. So the zero of these shifts is unsure by about that much, and those from the blank were mostly more negative than the measured ones.", "threshold_shift_of_all_cells_V": {"mean": 0.295, "standard_error": 0.088, "cells": 125, "mean_from_the_stack_with_no_layer": 0.718}, "r2SCAN": {"vacuum_step_hafnia_less_silica_eV": -1.918, "slab_gap_eV": 3.304, "highest_filled_state_shares": {"Si": 0.0, "O": 0.95, "Hf": 0.05, "Al": 0.0}, "lowest_empty_state_shares": {"Si": 0.0, "O": 0.49, "Hf": 0.51, "Al": 0.0}, "threshold_shift_V": 1.276, "largest_force_left_eV_per_angstrom": 0.055, "dopants": {"Al": {"effective_coordination_number": 4.12, "oxygen_bond_angstrom": 1.807, "share_of_its_oxygens_on_Si": 0.31, "share_of_its_oxygens_on_Hf": 0.48}}, "Si_O_Si_bridges": 44, "oxygens_on_one_Si": 8, "O_O_bonds": 0}, "structure_from_the_learned_potentials": {"cell_angstrom": [10.5, 10.5, 30.0], "elements": "Si Si O O Si O Si O Si Si O O O O O O Si O O Si O O Si O O O O O Si O O O O Si O O Si Si O O Si O Si Si O O Si Si O O O O O O Si O O O O O O O Si O O Si O Si Si O O Si O O O O O O Hf O Hf O O O Hf O O O O O O O Hf O O Hf O O O Hf O Hf Hf Hf Hf O Hf O Hf Hf O Hf O O O O O Hf O O Hf Hf O O Hf Hf O O O O O O O O O Hf Hf O O O Hf O Hf Hf O O O O O O Al O O O Al Al Al Al O O O O O O O Al Al Al Al O Al Al Al O", "tags": "010100001110000111011110010011111110011000011100010101100011100111101110222111122111211111221222111121221221211221212112212121111211122211211112111111111111111111111111111111", "positions_angstrom": [[4.026, 0.804, 6.261], [7.892, 3.872, 11.824], [7.85, 9.579, 5.415], [7.706, 6.906, 9.985], [6.425, 9.243, 6.173], [7.815, 1.216, 8.629], [9.622, 6.257, 6.09], [5.628, 2.714, 8.908], [4.756, 8.306, 10.605], [2.726, 2.69, 10.72], [1.445, 5.886, 11.694], [0.784, 2.546, 5.57], [5.471, 4.987, 5.621], [0.204, 5.222, 5.39], [9.85, 6.064, 7.709], [5.297, 7.724, 9.188], [6.871, 2.041, 9.698], [1.683, 10.146, 9.777], [6.724, 6.075, 7.682], [6.369, 6.492, 9.164], [1.489, 3.169, 11.656], [3.576, 3.99, 10.286], [0.461, 4.433, 11.626], [9.876, 7.841, 5.743], [8.093, 5.905, 5.581], [4.382, 9.859, 10.713], [2.8, 4.302, 5.509], [1.184, 4.244, 7.583], [7.607, 8.192, 10.974], [7.42, 2.638, 12.811], [1.66, 6.351, 9.045], [2.258, 2.037, 9.323], [9.374, 2.457, 14.651], [4.756, 4.065, 9.185], [5.683, 5.208, 9.826], [3.598, 0.368, 7.794], [8.024, 10.09, 8.538], [1.945, 6.949, 10.5], [6.073, 8.17, 11.575], [4.524, 2.376, 6.105], [1.084, 0.961, 5.873], [5.212, 10.276, 5.789], [9.383, 9.387, 5.985], [9.562, 9.159, 13.021], [9.468, 4.048, 12.111], [3.705, 1.732, 11.548], [1.238, 4.073, 5.971], [2.177, 0.593, 8.583], [4.113, 4.438, 7.762], [6.234, 1.108, 10.85], [6.049, 7.687, 5.774], [3.444, 7.382, 10.89], [2.629, 0.649, 5.392], [8.033, 9.466, 10.038], [7.727, 2.686, 14.378], [6.734, 9.429, 7.775], [9.28, 9.691, 7.59], [1.032, 0.646, 7.461], [7.701, 3.276, 10.334], [2.218, 9.876, 12.434], [0.902, 8.104, 10.877], [10.432, 10.447, 5.292], [4.257, 4.004, 6.204], [8.882, 10.045, 14.173], [0.046, 4.614, 9.996], [1.18, 9.666, 11.239], [10.237, 10.124, 11.866], [0.467, 5.274, 8.603], [4.884, 0.623, 11.636], [8.541, 8.14, 12.28], [7.108, 6.562, 17.752], [6.55, 6.152, 6.088], [5.537, 9.768, 23.896], [8.003, 8.349, 22.554], [2.987, 9.892, 24.01], [2.996, 2.798, 18.07], [10.014, 3.857, 19.048], [0.19, 1.115, 21.961], [3.05, 4.465, 19.483], [0.01, 9.92, 24.053], [9.839, 1.345, 23.7], [4.911, 3.374, 19.671], [0.279, 8.194, 22.007], [5.382, 8.518, 18.722], [9.606, 4.683, 23.567], [0.144, 4.834, 21.839], [2.134, 6.551, 20.242], [2.393, 0.381, 17.299], [7.5, 3.894, 19.734], [7.482, 6.64, 20.479], [3.098, 6.549, 23.937], [8.027, 4.497, 22.383], [5.798, 1.596, 19.854], [0.602, 3.008, 23.846], [8.472, 6.375, 24.028], [6.758, 9.953, 22.327], [9.421, 9.053, 19.255], [7.044, 9.915, 20.342], [5.44, 5.082, 21.98], [3.922, 9.421, 17.14], [5.567, 1.293, 22.091], [2.251, 1.216, 19.111], [4.242, 8.231, 23.448], [1.932, 3.004, 22.321], [7.45, 8.278, 19.136], [2.755, 8.258, 22.034], [1.643, 9.955, 22.403], [7.382, 6.64, 15.195], [4.294, 1.045, 23.7], [9.14, 5.016, 20.304], [2.825, 8.515, 18.644], [9.664, 8.024, 23.605], [0.412, 6.435, 23.909], [5.282, 8.301, 21.678], [2.832, 4.796, 22.093], [6.743, 1.506, 18.129], [5.82, 1.735, 24.708], [4.049, 7.736, 20.026], [7.385, 9.071, 17.106], [8.689, 2.955, 24.409], [6.968, 6.323, 22.51], [0.772, 7.949, 19.12], [8.078, 0.865, 22.979], [1.979, 2.94, 20.338], [4.361, 4.932, 23.602], [6.17, 4.827, 18.562], [7.536, 4.26, 14.776], [1.346, 10.01, 20.296], [2.443, 5.61, 15.58], [3.518, 3.009, 23.771], [8.336, 1.611, 20.164], [2.598, 7.555, 13.972], [4.731, 7.734, 16.103], [5.59, 6.761, 23.884], [2.772, 1.14, 22.179], [1.725, 6.459, 22.339], [3.246, 3.785, 16.365], [9.97, 6.532, 19.446], [6.05, 4.288, 24.388], [4.945, 4.477, 17.028], [8.72, 2.541, 18.377], [4.584, 5.939, 19.42], [9.775, 0.28, 20.199], [6.879, 2.802, 23.469], [4.171, 0.57, 19.45], [4.908, 5.68, 14.163], [8.86, 0.962, 16.744], [0.873, 0.205, 14.88], [2.032, 5.015, 17.902], [10.062, 5.108, 16.031], [3.787, 6.681, 14.961], [3.204, 9.942, 15.183], [0.272, 8.176, 13.653], [5.17, 0.364, 13.185], [6.586, 5.579, 13.901], [6.531, 7.641, 16.421], [0.155, 3.783, 14.879], [8.223, 5.286, 16.158], [0.764, 7.54, 17.216], [6.795, 1.611, 15.153], [0.636, 4.901, 13.589], [7.125, 5.204, 12.29], [0.108, 1.306, 18.808], [3.776, 2.059, 15.281], [1.395, 2.801, 15.646], [1.942, 9.295, 14.063], [7.127, 0.4, 16.769], [1.061, 5.91, 16.758], [2.241, 1.084, 15.63], [5.411, 0.015, 16.343], [9.714, 0.683, 15.211], [5.062, 0.908, 14.822], [1.2, 6.594, 13.406], [7.771, 4.048, 17.296]]}, "structure_after_r2SCAN": {"cell_angstrom": [10.5, 10.5, 30.0], "elements": "Si Si O O Si O Si O Si Si O O O O O O Si O O Si O O Si O O O O O Si O O O O Si O O Si Si O O Si O Si Si O O Si Si O O O O O O Si O O O O O O O Si O O Si O Si Si O O Si O O O O O O Hf O Hf O O O Hf O O O O O O O Hf O O Hf O O O Hf O Hf Hf Hf Hf O Hf O Hf Hf O Hf O O O O O Hf O O Hf Hf O O Hf Hf O O O O O O O O O Hf Hf O O O Hf O Hf Hf O O O O O O Al O O O Al Al Al Al O O O O O O O Al Al Al Al O Al Al Al O", "tags": "010100001110000111011110010011111110011000011100010101100011100111101110222111122111211111221222111121221221211221212112212121111211122211211112111111111111111111111111111111", "positions_angstrom": [[4.026, 0.804, 6.261], [7.968, 3.725, 11.835], [7.85, 9.579, 5.415], [7.724, 6.879, 9.967], [6.425, 9.243, 6.173], [7.815, 1.216, 8.629], [9.622, 6.257, 6.09], [5.628, 2.714, 8.908], [4.774, 8.251, 10.601], [2.774, 2.642, 10.701], [1.457, 5.813, 11.684], [0.784, 2.546, 5.57], [5.471, 4.987, 5.621], [0.204, 5.222, 5.39], [9.85, 6.064, 7.709], [5.296, 7.685, 9.177], [6.865, 2.023, 9.682], [1.706, 10.174, 9.812], [6.724, 6.075, 7.682], [6.38, 6.466, 9.165], [1.519, 3.084, 11.618], [3.609, 3.962, 10.311], [0.499, 4.345, 11.592], [9.876, 7.841, 5.743], [8.093, 5.905, 5.581], [4.394, 9.802, 10.664], [2.8, 4.302, 5.509], [1.184, 4.244, 7.583], [7.637, 8.162, 10.952], [7.557, 2.442, 12.791], [1.702, 6.292, 9.041], [2.299, 2.047, 9.286], [9.539, 2.204, 14.616], [4.761, 4.061, 9.183], [5.701, 5.185, 9.834], [3.598, 0.368, 7.794], [8.024, 10.09, 8.538], [1.977, 6.882, 10.497], [6.104, 8.138, 11.559], [4.524, 2.376, 6.105], [1.084, 0.961, 5.873], [5.212, 10.276, 5.789], [9.383, 9.387, 5.985], [9.657, 8.979, 13.006], [9.539, 3.917, 12.116], [3.716, 1.653, 11.539], [1.238, 4.073, 5.971], [2.177, 0.593, 8.583], [4.113, 4.438, 7.762], [6.233, 1.071, 10.813], [6.049, 7.687, 5.774], [3.472, 7.314, 10.912], [2.629, 0.649, 5.392], [8.055, 9.45, 10.035], [7.891, 2.439, 14.353], [6.734, 9.429, 7.775], [9.28, 9.691, 7.59], [1.032, 0.646, 7.461], [7.736, 3.217, 10.331], [2.32, 9.659, 12.422], [0.929, 8.05, 10.788], [10.432, 10.447, 5.292], [4.257, 4.004, 6.204], [8.99, 9.817, 14.201], [0.037, 4.598, 9.99], [1.249, 9.578, 11.24], [10.327, 10.021, 11.922], [0.467, 5.274, 8.603], [4.905, 0.55, 11.596], [8.6, 8.037, 12.233], [7.376, 6.15, 17.7], [6.55, 6.152, 6.088], [5.811, 9.337, 23.864], [8.277, 7.918, 22.521], [3.261, 9.461, 23.977], [3.2, 2.444, 18.038], [10.256, 3.459, 19.001], [0.456, 0.717, 21.927], [3.291, 4.077, 19.453], [0.284, 9.489, 24.02], [10.113, 0.914, 23.667], [5.157, 2.94, 19.635], [0.553, 7.757, 21.982], [5.656, 8.063, 18.662], [9.88, 4.252, 23.534], [0.413, 4.403, 21.808], [2.399, 6.147, 20.214], [2.573, 0.047, 17.254], [7.754, 3.463, 19.722], [7.742, 6.212, 20.439], [3.372, 6.118, 23.905], [8.301, 4.066, 22.35], [6.041, 1.153, 19.802], [0.876, 2.577, 23.814], [8.746, 5.944, 23.995], [7.032, 9.522, 22.294], [9.676, 8.663, 19.266], [7.248, 9.485, 20.305], [5.721, 4.629, 21.951], [4.119, 9.13, 17.111], [5.84, 0.862, 22.058], [2.487, 0.855, 19.064], [4.516, 7.8, 23.415], [2.206, 2.573, 22.288], [7.73, 7.874, 19.108], [3.028, 7.828, 22.001], [1.917, 9.524, 22.371], [7.516, 6.365, 15.206], [4.568, 0.614, 23.668], [9.407, 4.597, 20.278], [3.08, 8.137, 18.612], [9.938, 7.593, 23.572], [0.686, 6.004, 23.876], [5.55, 7.865, 21.65], [3.106, 4.366, 22.06], [6.953, 1.112, 18.078], [6.093, 1.304, 24.676], [4.318, 7.335, 19.966], [7.625, 8.712, 17.113], [8.963, 2.524, 24.376], [7.242, 5.892, 22.478], [1.031, 7.572, 19.129], [8.351, 0.434, 22.946], [2.234, 2.537, 20.316], [4.635, 4.501, 23.569], [6.403, 4.399, 18.571], [7.673, 3.995, 14.798], [1.604, 9.6, 20.274], [2.612, 5.298, 15.599], [3.792, 2.578, 23.738], [8.556, 1.165, 20.102], [2.681, 7.294, 14.017], [4.876, 7.414, 16.104], [5.864, 6.33, 23.852], [3.046, 0.71, 22.146], [1.999, 6.028, 22.307], [3.443, 3.485, 16.342], [10.249, 6.135, 19.477], [6.324, 3.857, 24.356], [5.147, 4.11, 17.051], [8.94, 2.158, 18.332], [4.833, 5.527, 19.406], [10.044, -0.094, 20.166], [7.153, 2.371, 23.436], [4.422, 0.13, 19.305], [5.018, 5.362, 14.199], [9.076, 0.644, 16.718], [1.045, -0.066, 14.86], [2.236, 4.653, 17.898], [10.218, 4.795, 16.062], [3.9, 6.392, 14.954], [3.381, 9.65, 15.154], [0.362, 7.972, 13.601], [5.245, 0.233, 13.122], [6.703, 5.321, 13.953], [6.672, 7.316, 16.463], [0.324, 3.531, 14.855], [8.363, 5.006, 16.206], [0.961, 7.186, 17.237], [6.988, 1.329, 15.117], [0.737, 4.72, 13.599], [7.193, 5.035, 12.325], [0.363, 0.924, 18.781], [3.979, 1.746, 15.313], [1.576, 2.522, 15.592], [2.084, 9.05, 14.041], [7.36, 0.024, 16.712], [1.233, 5.552, 16.779], [2.428, 0.791, 15.6], [5.66, -0.372, 16.247], [9.898, 0.444, 15.167], [5.268, 0.626, 14.795], [1.264, 6.401, 13.42], [7.983, 3.662, 17.278]]}, "run_times": ["melt and quench of 2 cells with the learned potential PET-MAD, 64 runs (174 atoms): 3,056 to 6,190 s each on 4 vCPUs (AMD EPYC).", "r²SCAN relaxation, 128 runs (174 atoms): 103 to 1,002 s each on 16 vCPUs (AMD EPYC, Intel Xeon).", "HSE06 single point, 4 runs (174 atoms): 357 to 930 s each on 16 vCPUs (AMD EPYC, Intel Xeon)."]}